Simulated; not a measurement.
{"film": "amorphous Ga–Zn oxide (Ga:Zn = 1:1)", "defect": "one N in place of an O", "method": "Plane-wave PAW DFT in our DFT code, at the one k-point (¼, ¼, ¼) and at the film's own fixed lattice. r²SCAN found the structures, with the middle of a smooth cutoff at 330 eV in the searches and then at 540 eV. HSE06, DD-PBE0 and HISS are single points at those structures, at 510 eV. DD-PBE0 has 1/ε∞ = 0.306 of exact exchange, by the film's calculated ε∞, and HISS is a double range-separated hybrid. An even number of electrons was relaxed without spin, and then tested for a lower magnetic state in r²SCAN, but not in the hybrids. \"HSE06, relaxed\" is no single point, but has each structure converged again in HSE06. At each charge DFT relaxed starting structures about the site. Where a first round of those gave a form of the wanted sort, with an even number of electrons, a learned potential proposed more. The lowest form of that sort was taken, which needn't be the lowest in the cell. Where hops were searched, it then settled, step by step, into any lower minimum that it reaches with its charge kept, either over less than 0.2 eV or, if that minimum is no hop away, by a way no higher than its lowest hop. The film wasn't annealed about it. At −1 it's the ion N³⁻ at the chosen O's site, or within 2.5 Å of it. At 0 that N has one hole, and at +1 it's bonded to a neighbouring O, wherever the two then lie. A lone N with two holes, or one that is bonded to several O, wasn't searched. A single hole counts as trapped if two atoms have at least 0.45 of its spin in r²SCAN, by Hirshfeld's moments. r²SCAN tends to spread a hole, and to distort the film too little about it. It may find none where a hybrid would, and the hybrids' single points may bind one too weakly. That, or a missed form, would make the correlation energy U too low. A formation energy has the Fermi level at the same method's conduction edge, counts N from ½N₂ and O from ½O₂ at rest, and has Kumagai and Oba's correction for a charge's images. A level (q/q′) is the Fermi level at which those charges' lowest forms tie. Unless they say otherwise, levels are counted from the same method's conduction edge in the perfect cell, with its atoms at rest, so a positive one is in the band. The valence edge is that cell's highest filled level, and a level under it means that the holes would rather be in the band. Two charges' forms may lie at different places, and what is calculated from both then includes the energy of that move. A site that has no such form, as one that traps nothing, has no value. Two sites that lead to one form count once. Each quantity is over the sites that have it in all the methods shown, if there are at least four, and a method that lacks over a fifth of its sites isn't shown. Any groups are by the metals about the defect's anion, or for a level or a filling about the O that was taken out.", "film's_making": "The film is modelled by 8 cubic, periodic and stoichiometric cells of 162 atoms, with no surface and no hydrogen of their own. A learned potential cooled each from a melt, at 10 K/ps from 1,900 to 700 K, at no pressure. r²SCAN relaxed the cells to zero pressure, though a cube keeps a shear stress of about 1 GPa, and aged them: it put a vacancy (neutral, and +2) or a proton at each O, or a hydride beside each metal atom, relaxed, undid that and relaxed again, and kept any form that was over 0.04 eV lower with no O–O or metal–metal bond. A wider search can still find lower ones. A sputtered or ALD film isn't made so, and its structure may differ.", "known_errors": {"levels": "At 30 sites of ten such defects in three compositions, r²SCAN's search was repeated with up to twice the starts and other random shakes. Of their 55 forms, 51 kept their energy within 0.05 eV. The other four differed by 0.3 to 0.5 eV (20 to 35% of r²SCAN's mean gap), two each way, so a search can miss a lower form. In cells four times as large, relaxed again in r²SCAN at the lower cutoff and with no new search, 55 formation energies moved by 0.13 eV, and 39 levels by 0.12 (root mean squares; both about 9% of that gap). Those of charged added O, of two holes and of two trapped electrons moved by up to 0.5. At the same structures, 16 r²SCAN levels differed in VASP by 0.04 eV, and 47 formation energies by 0.08 (root mean squares; 3 and 6% of that gap). From each method's conduction edge, 27 two-electron levels of added O, and of N, F or Cl in an O's place, lay on average 0.60 eV higher in r²SCAN than in the RPA with G₀W₀'s edge, and 0.42 higher in HSE06 (20 and 14% of G₀W₀'s gap). DD-PBE0's and HISS's differed from the RPA's by 2 and 4% of it (root mean squares)."}, "lab_check": {"levels": "No energy or level of this defect in an amorphous film was compared with a measurement, so those and their trends with composition are unchecked. In crystals, the enthalpies of making Zn₃N₂, GaN and InN from their metals' oxides and N₂, with O₂ given off, were compared with measured ones, at 298 K and with r²SCAN's harmonic modes. HSE06's were 8% too low (0.39 eV for each N; a root mean square), which misses our bar of 0.2 eV, DD-PBE0's 8%, r²SCAN's 6% and HISS's 3%. HSE06's changes between metals were off by 22% of the measured changes, within our bar of 50%. In crystalline ZnO, the (0/−1) level's depth under the conduction edge was compared with a measured optical threshold. HSE06's was 45% too shallow (0.95 eV), which misses our bar of 0.3 eV, r²SCAN's 72%, DD-PBE0's 30% and HISS's 27%, though a threshold can overstate a level's depth. There HSE06 puts most of the neutral form's hole on N, as is observed. The level's change between oxides is unchecked. HSE06's gap of amorphous InGaZnO₄ is 21% under measured ones, and DD-PBE0's and HISS's are 8 to 9% over."}, "density_g/cm³": 5.17, "sites": "16 in 8 cells, each an O that was chosen at random, apart from its cell's others", "mean_gap_eV": {"r²SCAN": 1.71, "HSE06": 2.94, "DD-PBE0": 4.21, "HISS": 3.86, "HSE06, relaxed": 2.97}, "sites_with_a_form_from_r²SCAN's_search,_by_charge": {"+1": 16, "0": 16, "−1": 16}, "sites_with_both_even_charges,_by_the_stablest_at_the_conduction_edge": {"r²SCAN": {"−1": 16}, "HSE06": {"−1": 16}, "DD-PBE0": {"−1": 16}, "HISS": {"−1": 16}, "HSE06, relaxed": {"−1": 16}}, "the level (+1/−1) from the conduction edge, in eV": {"sites": 16, "mean": {"r²SCAN": -1.16, "HSE06": -1.41, "DD-PBE0": -1.96, "HISS": -1.84, "HSE06, relaxed": -1.42}, "standard_deviation": {"r²SCAN": 0.29, "HSE06": 0.3, "DD-PBE0": 0.3, "HISS": 0.32, "HSE06, relaxed": 0.3}, "least": {"r²SCAN": -1.69, "HSE06": -1.99, "DD-PBE0": -2.57, "HISS": -2.51, "HSE06, relaxed": -1.99}, "most": {"r²SCAN": -0.69, "HSE06": -0.89, "DD-PBE0": -1.4, "HISS": -1.21, "HSE06, relaxed": -0.9}, "HSE06's_mean_by_the_metals": {"Ga2Zn": "-1.45 at 7 sites", "GaZn3": "-1.24 at 3 sites"}}, "the level (+1/0) from the conduction edge, in eV": {"sites": 16, "mean": {"r²SCAN": -1.48, "HSE06": -1.59, "DD-PBE0": -2.18, "HISS": -2.16, "HSE06, relaxed": -1.6}, "standard_deviation": {"r²SCAN": 0.38, "HSE06": 0.41, "DD-PBE0": 0.43, "HISS": 0.47, "HSE06, relaxed": 0.41}, "least": {"r²SCAN": -2.38, "HSE06": -2.59, "DD-PBE0": -3.25, "HISS": -3.37, "HSE06, relaxed": -2.58}, "most": {"r²SCAN": -0.73, "HSE06": -0.71, "DD-PBE0": -1.23, "HISS": -1.04, "HSE06, relaxed": -0.73}, "HSE06's_mean_by_the_metals": {"Ga2Zn": "-1.73 at 7 sites", "GaZn3": "-1.18 at 3 sites"}}, "the level (0/−1) from the conduction edge, in eV": {"sites": 16, "mean": {"r²SCAN": -0.84, "HSE06": -1.24, "DD-PBE0": -1.74, "HISS": -1.53, "HSE06, relaxed": -1.25}, "standard_deviation": {"r²SCAN": 0.27, "HSE06": 0.28, "DD-PBE0": 0.28, "HISS": 0.3, "HSE06, relaxed": 0.28}, "least": {"r²SCAN": -1.28, "HSE06": -1.73, "DD-PBE0": -2.26, "HISS": -2.11, "HSE06, relaxed": -1.73}, "most": {"r²SCAN": -0.42, "HSE06": -0.79, "DD-PBE0": -1.28, "HISS": -1.06, "HSE06, relaxed": -0.81}, "HSE06's_mean_by_the_metals": {"Ga2Zn": "-1.17 at 7 sites", "GaZn3": "-1.30 at 3 sites"}}, "the level (+1/−1) over the valence edge, in eV": {"sites": 16, "mean": {"r²SCAN": 0.55, "HSE06": 1.52, "DD-PBE0": 2.25, "HISS": 2.02, "HSE06, relaxed": 1.54}, "standard_deviation": {"r²SCAN": 0.26, "HSE06": 0.27, "DD-PBE0": 0.27, "HISS": 0.28, "HSE06, relaxed": 0.26}, "least": {"r²SCAN": 0.14, "HSE06": 1.07, "DD-PBE0": 1.78, "HISS": 1.47, "HSE06, relaxed": 1.1}, "most": {"r²SCAN": 0.93, "HSE06": 1.88, "DD-PBE0": 2.61, "HISS": 2.4, "HSE06, relaxed": 1.88}, "HSE06's_mean_by_the_metals": {"Ga2Zn": "1.51 at 7 sites", "GaZn3": "1.53 at 3 sites"}}, "the level (+1/0) over the valence edge, in eV": {"sites": 16, "mean": {"r²SCAN": 0.23, "HSE06": 1.35, "DD-PBE0": 2.03, "HISS": 1.7, "HSE06, relaxed": 1.37}, "standard_deviation": {"r²SCAN": 0.33, "HSE06": 0.35, "DD-PBE0": 0.37, "HISS": 0.41, "HSE06, relaxed": 0.35}, "least": {"r²SCAN": -0.53, "HSE06": 0.49, "DD-PBE0": 1.1, "HISS": 0.61, "HSE06, relaxed": 0.54}, "most": {"r²SCAN": 0.6, "HSE06": 1.84, "DD-PBE0": 2.58, "HISS": 2.42, "HSE06, relaxed": 1.87}, "HSE06's_mean_by_the_metals": {"Ga2Zn": "1.23 at 7 sites", "GaZn3": "1.59 at 3 sites"}}, "the level (0/−1) over the valence edge, in eV": {"sites": 16, "mean": {"r²SCAN": 0.87, "HSE06": 1.7, "DD-PBE0": 2.47, "HISS": 2.34, "HSE06, relaxed": 1.72}, "standard_deviation": {"r²SCAN": 0.27, "HSE06": 0.3, "DD-PBE0": 0.31, "HISS": 0.33, "HSE06, relaxed": 0.29}, "least": {"r²SCAN": 0.33, "HSE06": 1.19, "DD-PBE0": 1.93, "HISS": 1.76, "HSE06, relaxed": 1.22}, "most": {"r²SCAN": 1.33, "HSE06": 2.18, "DD-PBE0": 2.95, "HISS": 2.85, "HSE06, relaxed": 2.17}, "HSE06's_mean_by_the_metals": {"Ga2Zn": "1.79 at 7 sites", "GaZn3": "1.47 at 3 sites"}}, "the correlation energy U, which is the second electron's level less the first's, in eV": {"sites": 16, "mean": {"r²SCAN": 0.65, "HSE06": 0.35, "DD-PBE0": 0.44, "HISS": 0.64, "HSE06, relaxed": 0.35}, "standard_deviation": {"r²SCAN": 0.33, "HSE06": 0.37, "DD-PBE0": 0.4, "HISS": 0.48, "HSE06, relaxed": 0.36}, "least": {"r²SCAN": 0.08, "HSE06": -0.35, "DD-PBE0": -0.33, "HISS": -0.34, "HSE06, relaxed": -0.35}, "most": {"r²SCAN": 1.38, "HSE06": 1.2, "DD-PBE0": 1.36, "HISS": 1.72, "HSE06, relaxed": 1.16}, "HSE06's_mean_by_the_metals": {"Ga2Zn": "0.56 at 7 sites", "GaZn3": "-0.12 at 3 sites"}}, "the formation energy at charge +1, in eV": {"sites": 16, "mean": {"r²SCAN": 5.96, "HSE06": 6.21, "DD-PBE0": 6.82, "HISS": 6.88, "HSE06, relaxed": 6.21}, "standard_deviation": {"r²SCAN": 0.39, "HSE06": 0.41, "DD-PBE0": 0.42, "HISS": 0.46, "HSE06, relaxed": 0.41}, "least": {"r²SCAN": 5.44, "HSE06": 5.6, "DD-PBE0": 6.16, "HISS": 6.06, "HSE06, relaxed": 5.6}, "most": {"r²SCAN": 6.81, "HSE06": 7.12, "DD-PBE0": 7.78, "HISS": 7.96, "HSE06, relaxed": 7.1}}, "the formation energy at charge 0, in eV": {"sites": 16, "mean": {"r²SCAN": 4.48, "HSE06": 4.62, "DD-PBE0": 4.64, "HISS": 4.71, "HSE06, relaxed": 4.61}, "standard_deviation": {"r²SCAN": 0.16, "HSE06": 0.18, "DD-PBE0": 0.19, "HISS": 0.22, "HSE06, relaxed": 0.18}, "least": {"r²SCAN": 4.16, "HSE06": 4.29, "DD-PBE0": 4.29, "HISS": 4.34, "HSE06, relaxed": 4.28}, "most": {"r²SCAN": 4.7, "HSE06": 4.88, "DD-PBE0": 4.92, "HISS": 5.03, "HSE06, relaxed": 4.87}, "HSE06's_mean_by_the_metals": {"Ga2Zn": "4.48 at 6 sites", "Ga2Zn2": "4.74 at 3 sites", "GaZn3": "4.80 at 3 sites"}}, "the formation energy at charge −1, in eV": {"sites": 16, "mean": {"r²SCAN": 3.64, "HSE06": 3.38, "DD-PBE0": 2.9, "HISS": 3.19, "HSE06, relaxed": 3.36}, "standard_deviation": {"r²SCAN": 0.28, "HSE06": 0.29, "DD-PBE0": 0.28, "HISS": 0.29, "HSE06, relaxed": 0.29}, "least": {"r²SCAN": 3.27, "HSE06": 2.99, "DD-PBE0": 2.5, "HISS": 2.78, "HSE06, relaxed": 2.97}, "most": {"r²SCAN": 4.05, "HSE06": 3.82, "DD-PBE0": 3.35, "HISS": 3.65, "HSE06, relaxed": 3.8}, "HSE06's_mean_by_the_metals": {"Ga2Zn": "3.42 at 3 sites", "Ga2Zn2": "3.32 at 7 sites", "GaZn3": "3.52 at 4 sites"}}, "the energy of filling the same site's vacancy from ½N₂, from charge 0 to −1, with electrons at the conduction edge, in eV": {"sites": 16, "mean": {"r²SCAN": -0.3, "HSE06": -0.42, "DD-PBE0": -1.01, "HISS": -1.03, "HSE06, relaxed": -0.43}, "standard_deviation": {"r²SCAN": 0.56, "HSE06": 0.58, "DD-PBE0": 0.58, "HISS": 0.59, "HSE06, relaxed": 0.58}, "least": {"r²SCAN": -1.17, "HSE06": -1.29, "DD-PBE0": -1.9, "HISS": -1.96, "HSE06, relaxed": -1.31}, "most": {"r²SCAN": 0.53, "HSE06": 0.42, "DD-PBE0": -0.17, "HISS": -0.11, "HSE06, relaxed": 0.4}, "HSE06's_mean_by_the_metals": {"Ga2Zn": "-0.41 at 7 sites", "GaZn3": "-0.36 at 3 sites"}}, "the energy of filling the same site's vacancy from ½N₂, from charge +2 to −1, with electrons at the conduction edge, in eV": {"sites": 16, "mean": {"r²SCAN": -0.98, "HSE06": -1.64, "DD-PBE0": -3.25, "HISS": -2.89, "HSE06, relaxed": -1.69}, "standard_deviation": {"r²SCAN": 0.89, "HSE06": 0.94, "DD-PBE0": 0.97, "HISS": 1.05, "HSE06, relaxed": 0.94}, "least": {"r²SCAN": -2.23, "HSE06": -3.05, "DD-PBE0": -4.69, "HISS": -4.42, "HSE06, relaxed": -3.09}, "most": {"r²SCAN": 1.54, "HSE06": 1.04, "DD-PBE0": -0.5, "HISS": 0.12, "HSE06, relaxed": 1.0}, "HSE06's_mean_by_the_metals": {"Ga2Zn": "-1.68 at 7 sites", "GaZn3": "-1.19 at 3 sites"}}}